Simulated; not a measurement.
{"formula": "UO2", "space_group": "Fm-3m", "property": "the elastic constants, and the bulk, shear and Young's moduli", "method": {"name": "small strains, starting from the crystal as relaxed in rev-vdW-DF2", "program": "VASP 6.6.1", "run_in": "rev-vdW-DF2", "as_run": ["VASP strained the relaxed crystal, in rev-vdW-DF2."], "in_general": "The cell is strained slightly along each independent direction, its atoms are relaxed, and the elastic constants are read from the stresses, in the ground state's own method and magnetic order. The moduli are Hill's means for a dense polycrystal at 0 K. They say how a perfect crystal gives at first, and nothing of when it yields or breaks. Our DFT code, VASP or ABINIT gives the forces and stresses, and our own scripts fit the constants to them. Outside our DFT code they also relax the atoms, and they correct VASP's stress for its cutoff.", "caveats": ["The ground state's runs didn't search the filling of the open d or f shell, so a state of lower energy, perhaps with a gap, may have been missed."]}, "notes": ["VASP strained the relaxed crystal, in rev-vdW-DF2."], "structure": {"cell": {"a": 5.397}, "sites": [["U", "4a", 0, 0, 0], ["O", "8c", 0.25, 0.25, 0.25]], "relaxed_in": "rev-vdW-DF2", "starting_structure": "a measured one from the Crystallography Open Database"}, "values": {"bulk_modulus_in_GPa": 211, "shear_modulus_in_GPa": 94, "Young's_modulus_in_GPa": 244}, "notes_on_the_results": {"notes": ["Elastic constants in GPa (atoms relaxed under strains of about 2%): C₁₁ = 384, C₁₂ = 124, C₄₄ = 74.9.", "A polycrystal, by Hill's mean: bulk modulus 211 GPa, shear modulus 93.5 GPa, Young's modulus 244 GPa, Poisson's ratio 0.31."]}, "run_times": {"this_calculation": ["The learned potential PET-OMat, finite-difference Hessian to precondition DFT's relaxation, 3 runs (3 atoms): 1 to 9 s each on 4 vCPUs (AMD EPYC), summing to 18 s.", "VASP, rev-vdW-DF2 relaxation in a fixed cell for the elastic constants, 3 runs (3 atoms, 19×19×19 k-mesh, spin-polarised): from 1.7 min (1 step) to 9.9 min (3 steps) on 16 vCPUs, summing to 19 min.", "Together these used 5.1 vCPU-hours."]}}